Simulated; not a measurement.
{"formula": "SrMgRu2O8", "space_group": "P-3m1", "property": "Mössbauer parameters", "of": {"nucleus": "99Ru"}, "method": {"name": "r²SCAN", "program": "dft", "known_error": "In our tests its isomer shifts missed 11 measured ones by 0.06 mm/s on average, of a range of 1.9."}, "notes": ["The parameters are for atoms at rest. Velocities are for the γ ray of 89.4 keV. The coupling is eQVzz, for the excited level's tabulated quadrupole moment Q of +231 mb (Stone, IAEA, INDC(NDS)-0833, 2021).", "The hyperfine field rests on the calculated magnetic order, leaves out its orbital and dipolar parts, which can be as large, and isn't given as a value. In our tests on two oxides, with parallel spins, it was 0.9 and 2.9 times the measured one.", "The isomer shift is against Ru metal, from the density at the nucleus by a straight line that is fitted to the measured shifts of 11 sites. Four of those are complex ions, which we calculated in salts of our own choice. We haven't compared this nucleus's calculated couplings with measured ones.", "The gradients are those of the magnetic state, whose order, uneven filling of the orbitals or slight distortion can give a site a gradient or an asymmetry that the structure's symmetry forbids.", "The gradient at Ru depends on how its open d shell is filled, which spin–orbit coupling, left out here, can change. In our tests on four salts of Fe with nearly degenerate d orbitals, the splittings were mostly 1.6 to 3 times too large.", "The remaining notes are on the crystal's structure and ground state.", "r²SCAN can choose the wrong magnetic order, or give one to a crystal that really has none."], "caution": "The crystal's structure or ground state is in some doubt; see the notes after the results.", "values": {"sites": {"Ru": {"isomer_shift_mm_per_s": 0.46, "quadrupole_coupling_mm_per_s": 0.32, "Vzz_1e21_V_per_m2": 4.18, "asymmetry": 0.02, "Vzz_axis": "along c (towards a neighbouring O)", "contact_hyperfine_field_T": null}}}, "structure": {"cell": {"a": 5.657, "c": 6.851}, "sites": [["Sr", "1a", 0, 0, 0], ["Mg", "1b", 0, 0, 0.5], ["Ru", "2d", "1/3", "2/3", 0.2375], ["O", "2d", "1/3", "2/3", 0.9815], ["O", "6i", 0.1587, 0.8413, 0.3034]], "relaxed_in": "r²SCAN", "starting_structure": "a calculated one from the Alexandria database"}, "ground_state": {"method": "r²SCAN", "program": "dft", "energy_above_hull_meV_per_atom": 129, "magnetic_order": "antiferromagnetic"}, "notes_on_the_results": {"notes": ["At Ru the calculation gives a contact hyperfine field of size 30.2 T.", "By Löwdin's projections, Ru's d orbitals hold 5.93 electrons, and dxy + dx²−y² − (dxz + dyz)/2 − dz² is −0.13, with z along the axis of Vzz. These counts move charge from anions to cations, so they compare only between sites with like neighbours, and to about 0.03 electron. A positive imbalance makes Vzz more positive, but uneven p orbitals, which aren't counted, often outweigh it.", "The remaining notes are on the crystal's structure and ground state.", "Without a U, the gap in r²SCAN of a compound with moments on an open d shell can be several times too narrow.", "The ground state leaves out spin–orbit coupling, which is strong on Ru, and can change or remove the moments, and with them the order and any gap."]}, "run_times": {"this_property": ["r²SCAN single point with electric field gradients (24 atoms, 144 k-points, spin-polarised): 20 s on 16 vCPUs (AMD EPYC).", "r²SCAN single point (24 atoms, 144 k-points, spin-polarised): 50 s on 16 vCPUs (Intel Xeon).", "Together these used 19 vCPU-minutes."]}}